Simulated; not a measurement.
{"formula": "MnSiO3", "space_group": "P2_1/c", "property": "relaxed structure and ground state", "method": {"name": "PBE+U (U = 3.9 eV on Mn)", "program": "dft", "in_general": "The crystal is relaxed with density functional theory in a plane-wave PAW code, using PBE+U, with spin. That is PBE, a GGA functional, with Dudarev's U of 2.4 eV on V, 2.8 eV on Cr, 3.9 eV on Mn, 3.5 eV on Fe, 3.32 eV on Co, 6.2 eV on Ni, 4.38 eV on Mo and 6.2 eV on W. DFT starts from a learned potential's guess (PET-MAD or PET-OMat) where that lies near the starting structure, and from the starting structure too where the guess goes far. A few collinear magnetic orders are tried wherever a moment survives, and the relaxation keeps the starting symmetry unless such an order, or an order of the orbitals, lowers it. All this is at 0 K, for perfectly ordered crystals, without zero-point energy, spin–orbit coupling or long-range dispersion forces. Each U acts on the metal's d orbitals, made orthogonal to its neighbours' orbitals. The values are those that Wang et al. use (2021, Sci. Rep. 11, 15496), but we refitted V's, Cr's and Fe's to measured enthalpies, since theirs act on other orbitals and are too strong on these. With a U the d electrons can settle in several states. So where a magnetic ion's electrons have a choice of orbitals, or a magnet has little or no gap, the DFT code searches for the lowest state within the cell. Where its orbitals have less symmetry than the crystal, the atoms are free to follow.", "caveats": ["The reference energies of O₂, F₂, Cl₂ and each metal with a U, and most values of U, were fitted to measured formation enthalpies, which may have included this crystal's."]}, "values": {"volume_Å3_per_atom": 12.15, "density_g_per_cm3": 3.58, "formation_energy_eV_per_atom": -2.713, "band_gap_eV": 3.11, "least_direct_gap_eV": 3.17, "magnetic_order": "antiferromagnetic", "net_spin_moment_μB_per_formula_unit": 0.0, "largest_atomic_spin_moment_μB": 4.24}, "structure": {"cell": {"a": 9.711, "b": 9.41, "c": 5.434, "beta": 101.73}, "sites": [["Mn", "4e", 0.2507, 0.0076, 0.4911], ["Mn", "4e", 0.2491, 0.6452, 0.4912], ["Si", "4e", 0.0469, 0.1652, 0.7825], ["Si", "4e", 0.4547, 0.1645, 0.2381], ["O", "4e", 0.098, 0.2268, 0.0739], ["O", "4e", 0.1255, 0.659, 0.7796], ["O", "4e", 0.1274, 0.0166, 0.7589], ["O", "4e", 0.3733, 0.6614, 0.2038], ["O", "4e", 0.3776, 0.0113, 0.2242], ["O", "4e", 0.399, 0.2454, 0.4739]], "relaxed_in": "PBE+U (U = 3.9 eV on Mn)", "starting_structure": "a measured one from the Crystallography Open Database", "before_relaxation": {"space_group": "P2_1/c", "cell": {"a": 9.627, "b": 9.179, "c": 5.298, "beta": 103.29}, "sites": [["Mn", "4e", 0.2465, 0.0181, 0.4757], ["Mn", "4e", 0.249, 0.6507, 0.4809], ["Si", "4e", 0.0498, 0.1646, 0.805], ["Si", "4e", 0.4569, 0.1615, 0.2431], ["O", "4e", 0.1017, 0.2106, 0.1166], ["O", "4e", 0.1226, 0.659, 0.768], ["O", "4e", 0.1294, 0.0185, 0.7544], ["O", "4e", 0.3709, 0.6587, 0.1921], ["O", "4e", 0.3794, 0.0058, 0.2156], ["O", "4e", 0.3976, 0.2367, 0.4846]]}}, "measured": ["Measured at an unlisted temperature: a = 9.627 Å, b = 9.179 Å, c = 5.298 Å and β = 103.29° (Tokonami et al., Mineralogical Journal 9, 424, 1979; COD 1544671). That crystal was made under high pressure. The relaxed volume is 6.7% larger. In the measured cell, the relaxed fractional coordinates put every atom within 0.27 Å of its measured place."], "notes_on_the_results": {"notes": ["Relaxed MnSiO₃: space group P2_1/c, 40 atoms in the primitive cell, 12.15 Å³ per atom, 3.58 g/cm³", "Neighbours: Mn1 has 5 O (4 at 2.07 to 2.17 and 1 at 2.67 Å) [1 more O at 2.99 Å]. Mn2 has 6 O at 2.16 to 2.37 Å [MnO₆ octahedron, angles 78 to 98°]. Si1 and Si2 have 4 O at 1.62 to 1.67 Å [SiO₄ tetrahedron, angles 103 to 116°]. O1 has 2 Si at 1.66 and 1.67 Å (142° apart). O2 and O4 have 1 Si at 1.64 Å and 3 Mn at 2.16 to 2.37 Å. O3 and O5 have 1 Si at 1.62 Å and 2 Mn at 2.07 to 2.17 Å. O6 has 2 Si at 1.66 and 1.67 Å (143° apart) and 1 Mn at 2.67 Å. The shortest Mn–Si distance is 3.02 Å, Mn–Mn 3.07 Å and Si–Si 3.15 Å.", "DFT ends in this structure both from the starting structure and from a learned potential's guess.", "Formation energy: −2.713 eV per atom, from Mn's fitted energy, Si (space group Fd-3m) and O₂'s fitted energy.", "Magnetism: antiferromagnetic, with no net moment. Spins are opposed in all of the Mn1–Mn2 pairs at 3.07 Å and in all of the Mn2–Mn2 pairs at 3.36 Å. The spins form alternating (1 0 −1) layers, 2.6 Å apart. The moments within atomic spheres, whose radii are about 0.4 of each atom's shortest bond and so grow with it, are Mn1 ±4.12, Mn2 ±4.24 μB.", "This is the lowest state found from 68 collinear starts. On one structure close to the final one, rougher runs with fewer k-points give the states these energies in meV per Mn, by the share of pairs that are opposed: this order (all of Mn1–Mn2 at 3.07 Å, all of Mn2–Mn2 at 3.36 Å, all of Mn1–Mn1 at 4.82 Å and all at 4.89 Å), −21; all of Mn1–Mn2 at 3.07 Å, all of Mn2–Mn2 at 3.36 Å, all of Mn1–Mn1 at 4.82 Å and none at 4.89 Å, −20; all of Mn1–Mn2 at 3.07 Å, all of Mn2–Mn2 at 3.36 Å, none of Mn1–Mn1 at 4.82 Å and none at 4.89 Å, −20; parallel, 0. With each relaxed and with the full k-points, this state lies 17.8 meV per Mn below parallel spins. The list leaves out further states, from −20 up.", "Occupations of the d shells' natural orbitals, out of 1 for each spin, with U = 3.9 eV on Mn: Mn1, majority 1.00 × 3, 0.99, 0.98 and minority 0.10, 0.05, 0.03 × 2, 0.02; Mn2, majority 1.00 × 3, 0.99 × 2 and minority 0.09, 0.07, 0.03, 0.02 × 2.", "Band gap (PBE+U): 3.11 eV, indirect, from a point near k = (0.14, 0, −0.45) to Γ. The least direct gap is 3.17 eV, at Γ. Here k is in the reciprocal axes of the conventional cell."]}, "run_times": {"this_calculation": ["The learned potential PET-OMat, first guess at the structure, which DFT may not use (40 atoms): 13 s on 4 vCPUs (Intel Xeon).", "PBE+U single point, 14 runs (40 atoms, spin-polarised): from 14 s (16 k-points, light settings) to 25 s (20 k-points) on 4 vCPUs (AMD EPYC), summing to 4.3 min.", "PBE+U single point, 62 runs (spin-polarised): from 6 s (40 atoms, 16 k-points, light settings) to 72 s (40 atoms, 84 k-points) on 16 vCPUs, summing to 17 min.", "PBE+U relaxation, 8 runs (40 atoms, spin-polarised): from 20 s (84 k-points, 2 steps) to 97 s (20 k-points, 13 steps) on 16 vCPUs, summing to 5.8 min.", "PBE+U single point with band energies, 2 runs (40 atoms, 84 k-points, spin-polarised): 51 s (bands at 21 k-points) and 1.8 min (bands at 81 k-points) on 16 vCPUs (AMD EPYC).", "Together these used 7.1 vCPU-hours."]}}